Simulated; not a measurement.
{"formula": "C20H14F4O4", "space_group": "P-1", "property": "orbital make-up of the electronic states", "method": {"name": "r²SCAN+rVV10, with Löwdin's projections of the states", "program": "our DFT code", "known_error": "In our tests on 61 crystals, our DFT code and VASP agreed within 0.05 eV on a centre and 1 point on a share nine times in ten, but another choice of orbitals often changes a share by 10 to 60% of itself, and typically moves a centre by 0.1 eV, or by 0.3 for an early metal's d and 0.7 for a metal's p."}, "notes": ["Our DFT code projects the states on free atoms' orbitals, made orthogonal by Löwdin's method, and our own script averages over energy, so counts and shares are approximate.", "A shell's centre is the mean energy of the middle 80% of its filled states, over all its element's atoms, and its marks are the means around their 10% and 90% points. Its count includes its share of the bonds, so a formally empty shell has one too.", "What a shell has below the lowest energy that is counted, as in the 2s bands of N, O and F, is left out, so its count can be short.", "Energies are from the valence-band top, and states are counted down to −12 eV. A shell may have gaps between its marks, so its centre is a mean and needn't be a level. Weight in a distant band can pull a mark far out, and the centre too.", "The shares of the highest filled and the lowest empty state are means over any states that are degenerate with them. Those within 0.3 eV can differ, since a flatter band nearby can outweigh that state.", "The rest of the states lies in shells that aren't named, such as most elements' outer s, or in no orbital, as between the atoms.", "The remaining notes are on the crystal's structure and ground state.", "In a crystal of molecules, the gap in r²SCAN+rVV10 was typically 35 to 45% narrower than by G₀W₀ in our tests."], "values": {"filled_shells": {"C 2p": {"electrons_per_atom": 2.6, "centre_eV": -5.0, "lower_mark_eV": -9.3, "upper_mark_eV": -0.7}, "H 1s": {"electrons_per_atom": 0.7, "centre_eV": -5.72, "lower_mark_eV": -9.4, "upper_mark_eV": -2.8}, "O 2p": {"electrons_per_atom": 4.4, "centre_eV": -4.1, "lower_mark_eV": -8.0, "upper_mark_eV": -1.2}, "F 2p": {"electrons_per_atom": 5.3, "centre_eV": -5.73, "lower_mark_eV": -9.2, "upper_mark_eV": -3.0}}, "shares_within_0.3_eV_of_the_valence_band_top_percent": {"C 2p": 87, "F 2p": 11, "O 2p": 1, "H 1s": 1, "the rest": 1}, "shares_within_0.3_eV_of_the_conduction_band_bottom_percent": {"C 2p": 77, "O 2p": 20, "H 1s": 1, "the rest": 2}, "shares_of_the_highest_filled_state_percent": {"C 2p": 88, "F 2p": 11, "the rest": 1}, "shares_of_the_lowest_empty_state_percent": {"C 2p": 77, "O 2p": 20, "H 1s": 1, "the rest": 2}}, "structure": {"cell": {"a": 3.679, "b": 9.643, "c": 12.06, "alpha": 72.04, "beta": 80.74, "gamma": 80.54}, "sites": [["C", "2i", -0.0053, 0.481, 0.0629], ["C", "2i", 0.0346, 0.7575, 0.2448], ["C", "2i", 0.0564, 0.1948, 0.5389], ["C", "2i", 0.1323, 0.6727, 0.4508], ["C", "2i", 0.1517, 0.1101, 0.7402], ["C", "2i", 0.1586, 0.3557, 0.1326], ["C", "2i", 0.1734, 0.6535, 0.3401], ["C", "2i", 0.1988, 0.0848, 0.6311], ["C", "2i", 0.2878, 0.9984, 0.8468], ["C", "2i", 0.3716, 0.2338, 0.0928], ["H", "2i", 0.0778, 0.7375, 0.1598], ["H", "2i", 0.0558, 0.9613, 0.913], ["H", "2i", 0.1598, 0.4397, 0.8948], ["H", "2i", 0.1333, 0.3399, 0.2263], ["H", "2i", 0.2442, 0.5906, 0.5247], ["H", "2i", 0.3423, 0.9831, 0.6176], ["H", "2i", 0.4599, 0.0464, 0.8876], ["O", "2i", 0.4266, 0.2237, 0.9931], ["O", "2i", 0.4966, 0.8735, 0.816], ["F", "2i", 0.1013, 0.1719, 0.4323], ["F", "2i", 0.3594, 0.526, 0.325]], "relaxed_in": "r²SCAN+rVV10", "starting_structure": "a measured one from the Crystallography Open Database"}, "ground_state": {"method": "r²SCAN+rVV10", "program": "our DFT code", "energy_above_hull_meV_per_atom": 296, "magnetic_order": "none"}, "notes_on_the_results": {"notes": ["The remaining notes are on the crystal's structure and ground state.", "Its volume ends 6% smaller than in the measured structure from which it began. The calculation leaves out thermal and zero-point expansion."]}, "run_times": {"this_property": ["Our DFT code, r²SCAN+rVV10 single point with density of states (42 atoms, 63 k-points, 480-point k-mesh for the density of states): 62 s on 16 vCPUs (AMD EPYC)."]}}